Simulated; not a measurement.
{"formula": "Li2PbMg3O6", "space_group": "C2/m", "property": "electric field gradients and quadrupole couplings", "method": {"name": "r²SCAN", "program": "dft", "known_error": "In our tests on 74 crystals, 83 quadrupole couplings of various elements lay typically 10% from the measured ones, and within 25% four times in five, though small ones can be far off."}, "notes": ["The gradients are for atoms at rest. Vzz is the tensor's principal value of largest size. A coupling is the size of eQVzz/h, for the isotope's tabulated quadrupole moment Q (Stone, IAEA, INDC(NDS)-0833, 2021). A site's number counts its element's sites in the structure's order.", "Spin–orbit coupling is left out, which can move the gradients at and beside Pb. In our tests it moved some heavy elements' by next to nothing, and Bi's in Bi₂Se₃ by over half.", "We haven't compared a gradient at Pb with measurement, so the known error doesn't cover it.", "The remaining notes are on the crystal's structure and ground state.", "The gap in r²SCAN is typically 20 to 30% too narrow, by our tests."], "values": {"sites": {"Li": {"Vzz_1e21_V_per_m2": -0.055, "asymmetry": 0.1, "isotope": "7Li", "quadrupole_coupling_size_MHz": 0.054, "highest_NQR_line_MHz": 0.027}, "Pb": {"Vzz_1e21_V_per_m2": -8.28, "asymmetry": 0.6}, "Mg1": {"Vzz_1e21_V_per_m2": 1.1, "asymmetry": 0.22, "Vzz_axis": "towards a neighbouring O", "isotope": "25Mg", "quadrupole_coupling_size_MHz": 5.27, "highest_NQR_line_MHz": 1.57}, "Mg2": {"Vzz_1e21_V_per_m2": -0.58, "asymmetry": 0.41, "Vzz_axis": "towards a neighbouring O", "isotope": "25Mg", "quadrupole_coupling_size_MHz": 2.79, "highest_NQR_line_MHz": 0.811}, "O1": {"Vzz_1e21_V_per_m2": 7.56, "asymmetry": 0.07, "isotope": "17O", "quadrupole_coupling_size_MHz": 4.68, "highest_NQR_line_MHz": 1.4}, "O2": {"Vzz_1e21_V_per_m2": 6.6, "asymmetry": 0.05, "isotope": "17O", "quadrupole_coupling_size_MHz": 4.09, "highest_NQR_line_MHz": 1.23}}}, "structure": {"cell": {"a": 5.248, "b": 9.088, "c": 5.288, "beta": 109.15}, "sites": [["Li", "4g", 0, 0.3354, 0], ["Pb", "2a", 0, 0, 0], ["Mg", "2d", 0, 0.5, 0.5], ["Mg", "4h", 0, 0.172, 0.5], ["O", "4i", 0.2401, 0, 0.7382], ["O", "8j", 0.2465, 0.3359, 0.7329]], "relaxed_in": "r²SCAN", "starting_structure": "a calculated one from the Alexandria database"}, "ground_state": {"method": "r²SCAN", "program": "dft", "energy_above_hull_meV_per_atom": 8, "magnetic_order": "none"}, "run_times": {"this_property": ["r²SCAN single point with electric field gradients (12 atoms, 288 k-points): 21 s on 4 vCPUs (Intel Xeon)."]}}